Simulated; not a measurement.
{"formula": "Rb2MgU2Te6", "space_group": "C2/m", "property": "refractive index and optical absorption", "method": {"name": "r²SCAN+rVV10 by independent particles, moved to HSE06's gap, without excitons, local fields, phonons or spin–orbit coupling", "program": "dft"}, "notes": ["The remaining notes are on the crystal's structure and ground state.", "A partly filled 5f shell has several states in r²SCAN, and a calculation can end in one that is up to 0.1 eV per atom above the lowest, with another gap and another ranking of the magnetic orders.", "The ground state's moments on uranium are the spins alone, without the orbital moments that spin–orbit coupling brings. The real moments on uranium, and their order, may be quite different, or they may vanish.", "The ground state's band edges weren't searched for again with spin–orbit coupling, so its gap with that may be too wide. The ground state's two gaps alone don't show whether spin–orbit coupling has inverted the bands.", "r²SCAN+rVV10 can choose the wrong magnetic order, or give one to a crystal that really has none."], "caution": "Some of these results are doubtful; see the notes after them.", "values": {"refractive_index_at_589_nm": null, "onset_of_direct_absorption_at_1_per_μm_eV": null}, "structure": {"cell": {"a": 7.584, "b": 13.122, "c": 8.996, "beta": 106.39}, "sites": [["Rb", "4g", 0, 0.1678, 0], ["Mg", "2c", 0, 0, 0.5], ["U", "4h", 0, 0.3325, 0.5], ["Te", "4i", 0.2686, 0, 0.2998], ["Te", "8j", 0.2331, 0.1633, 0.6981]], "relaxed_in": "r²SCAN+rVV10", "starting_structure": "a calculated one from the Alexandria database"}, "ground_state": {"method": "r²SCAN+rVV10", "program": "dft", "energy_above_hull_meV_per_atom": 42, "magnetic_order": "antiferromagnetic", "kind_of_order_is_decided_in_this_method": false}, "notes_on_the_results": {"notes": ["The unshifted direct gap is under 0.15 eV. The dipoles grow as one over that gap, and a shift doesn't shrink them, so the absorption near the edge can be far too high. So none of the figures in these notes is given as a value.", "Optical spectrum by independent particles, in the DFT code with r²SCAN+rVV10, without excitons, local fields, phonons or spin–orbit coupling. Every transition is moved up by 1.85 eV, which makes the least direct gap 1.91 eV, as in HSE06. The band gap in HSE06 is 1.89 eV, and without phonons nothing is absorbed between the two.", "The transition across r²SCAN+rVV10's least direct gap is weak: its Kane energy 2|p|²/m is 0.08 eV, as a mean over polarisations. The first one at that point whose mean Kane energy is 1 eV or more lies 2.59 eV higher. But absorption is strong just above that gap, from transitions at other k-points, so this one doesn't describe the edge, which is given no Kane energy.", "Averaged over polarisations, absorption reaches 1 per μm (10⁴ cm⁻¹) at 1.91 eV, which is 0.03 eV above the band gap of 1.89 eV, and 10 per μm at 1.91 eV. At 589 nm (2.10 eV) it is 75 per μm.", "Some polarisation reaches 1 per μm at 1.91 eV, and at 2.72 eV all of them do, a spread of 0.81 eV. The first polarisation lies along b and the last nearly perpendicular to the ab plane, 90° apart.", "Up to 9 eV, the mean ε₂, smoothed by 0.1 eV, has peaks of 16 at 2.1 eV, 6.7 at 5.0 eV and 7.8 at 8.5 eV.", "With the ions held, the mean permittivity is 7.27 in the static limit, for a long-wave index of 2.70 and a birefringence of 0.758. At 589 nm the mean refractive index is 4.79 (5.18 along b, 2.27 perpendicular to the ab plane and 6.29 along a), with a birefringence of 4.026. That photon's energy lies above the direct gap, so the index there is the real part of a complex one, and can change fast with the wavelength. The mean index doesn't rise from 656 nm to 486, where it is 4.57 and 1.14, so it has no Abbe number.", "Sunlight (AM1.5G) offers 17.3 mA/cm² above the band gap of 1.89 eV, of which a film 500 nm thick on a mirror, with no reflection at its front, absorbs 16.6. With only the radiative loss of a perfect absorber with that gap, the film's efficiency would be 24.2%.", "The shift exceeds the gap that it corrects, so the strength of the absorption near the edge is uncertain. In a magnet one shift for all transitions is crude, and those within an ion's own shell, which colour many such crystals, are missing. With uranium, spin–orbit coupling could lower the edge by anything from almost nothing to about 1.2 eV, and no value from this spectrum is corrected for that. If p, d or f levels of uranium and Te form a band edge, spin–orbit coupling mixes them, which can brighten a weak or forbidden transition, though not one that parity forbids, and can shrink the spread between polarisations. r²SCAN+rVV10 misplaces the f levels of uranium, so the transitions from or to them are unreliable.", "The remaining notes are on the crystal's structure and ground state.", "The magnetic order is undecided, since the lowest states are too close to rank with confidence.", "In r²SCAN+rVV10, a gap as narrow as this crystal's is often half the real one, or less."], "on_the_method": {"known_error": "Our tests don't cover a spectrum that fails its checks."}}, "run_times": {"this_property": ["HSE06 single point with band energies, 2 runs (22 atoms, 12 k-points, bands at 4 k-points, spin-polarised): 55 to 61 min each on 32 vCPUs (Intel Xeon).", "PBEsol+U single point, 2 runs (22 atoms, 4 k-points, spin-polarised): 64 to 86 s each on 4 vCPUs (Intel Xeon).", "PBEsol+U search for the lowest filling of the orbitals (22 atoms, 4 k-points, spin-polarised, light settings): 2.1 min on 4 vCPUs (Intel Xeon).", "r²SCAN+rVV10 single point with independent-particle optics (22 atoms, 50 k-points, 191 empty bands, k·p interpolation between the k-points, spin-polarised): 76 min on 32 vCPUs (Intel Xeon).", "r²SCAN+rVV10 single point with independent-particle optics (22 atoms, 50 k-points, 1 k-point for the optics, 79 empty bands, spin-polarised): 12 min on 16 vCPUs (Intel Xeon).", "Together these used 106 vCPU-hours."]}}